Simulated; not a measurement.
{"formula": "Ag2ScGaSe4", "space_group": "I-4", "property": "point defect", "of": {"defect": "Se vacancy"}, "method": {"name": "r²SCAN+rVV10 supercell at one k-point, searched from several starting structures in PBEsol, corrected for its size, and set against HSE06's band edges", "program": "VASP 6.6.1, with our DFT code for the band edges and the permittivity, and pydefect 0.10.1 for the correction", "known_error": "Seven anion vacancies' levels were 0.6 eV from measured ones on average; formation energies were 0.5 eV off for Schottky and Frenkel pairs, nearly all in halides, and a like calculation of neutral oxygen vacancies was 0.8 eV off."}, "notes": ["Charges from +2 to −2 were calculated, in a supercell of 48 atoms whose images lie 11.1 Å apart. There, at one mean-value k-point, away from Γ, VASP relaxed 13 defect structures with PBEsol, and then, with r²SCAN+rVV10, the best at each charge that the defect held. A relaxation stops, often at its first step in the second functional, once it is predicted to gain under 4 meV more in the first or 8 meV in the second, and that gain is counted. One that runs out of steps may have up to 50 meV left. The size correction (after Kumagai and Oba) uses a static permittivity of 9.6 to 10.2 by axis.", "Only the nearest neighbours are listed, so longer bonds may be left out.", "The remaining notes are on the crystal's structure and ground state.", "r²SCAN+rVV10 puts Cu's and Ag's filled d levels too high, so such a compound's gap is typically 0.6 to 1.1 eV too narrow, and can close."], "caution": "Some of these results are doubtful; see the notes after them.", "structure": {"cell": {"a": 5.967, "c": 11.615}, "sites": [["Ag", "2a", 0, 0, 0], ["Ag", "2c", 0, 0.5, 0.25], ["Sc", "2b", 0, 0, 0.5], ["Ga", "2d", 0, 0.5, 0.75], ["Se", "8g", 0.2278, 0.263, 0.63]], "relaxed_in": "r²SCAN+rVV10", "starting_structure": "a calculated one from the Alexandria database"}, "values": {"stable_charges": null, "transition_levels": null, "formation_energy_with_fermi_level_at_valence_band_top_eV": null, "formation_energy_with_fermi_level_in_mid_gap_eV": null}, "ground_state": {"method": "r²SCAN+rVV10", "program": "our DFT code", "energy_above_hull_meV_per_atom": 101, "magnetic_order": "none"}, "notes_on_the_results": {"notes": ["The band edges are HSE06's, by our DFT code, 2.5 eV apart. Aligned by the mean electrostatic potential, HSE06's valence-band top lies 0.38 eV below r²SCAN+rVV10's, and its conduction-band bottom 0.29 eV above r²SCAN+rVV10's, whose gap is 1.79 eV with the supercell's settings. Unless it is said below, a deep level stays put while those edges move, so its depth changes by that edge's shift.", "The defect's levels aren't settled, since at a charge of +2 the whole cell rearranged. Started from the same rearrangement, the perfect supercell gains nothing that matters in PBEsol, so the rearrangement is the defect's own, and reaches too far for this cell.", "The study goes on without counting those runs of the defect, so none of the numbers below is settled. That leaves no calculated state at a charge of +2, though one there may be stable. It may lie far lower, so any formation energy below may be far too high, and any charge beyond those that were calculated is a guess. As the Fermi level rises through the gap, the defect's charge goes from 0 to −1, then −2. (0/−1) lies 2.04 eV above the valence-band top and 0.42 eV below the conduction-band bottom. (−1/−2) lies 2.24 eV above the valence-band top and 0.21 eV below the conduction-band bottom.", "At a charge of 0, one Ag atom nearby moves 1.0 Å towards the site, and then has 1 Ag at 2.74 Å, 1 Ga at 2.74 Å, 3 Se at 2.80 to 2.94 Å and 1 Sc at 3.22 Å, while one other Ag atom moves 1.0 Å towards the site. At a charge of −1, with one unpaired electron and 39% of the atoms' spin on one Sc, one Ag atom nearby moves 1.1 Å towards the site, and then has 1 Ga at 2.70 Å, 1 Ag at 2.73 Å, 3 Se at 2.82 to 3.00 Å and 1 Sc at 3.10 Å, while one other Ag atom moves 0.8 Å towards the site. At a charge of −2, its nearest Ga (at first 2.41 Å away) moves about 0.55 Å inwards, its nearest Sc (at first 2.57 Å away) moves about 0.55 Å inwards, and its 2 nearest Ag (at first 2.64 Å away) move about 0.85 Å inwards.", "Formation energy, not settled: 2.13 eV with the Fermi level in mid-gap (2.13 eV at the valence-band top and 1.50 eV at the conduction-band bottom), under the conditions of growth that favour the defect most, with a chemical potential, counted from the element at 0 K, of −0.40 eV for Se, in equilibrium with elemental Ag, solid AgScSe₂ from the Materials Project and solid Sc₂Se₃ from the Materials Project. Under the conditions that favour it least, it costs 0.36 eV more. These energies put the crystal 101 meV per atom above its competing phases of other formulas, so it is taken as level with them, which narrows the chemical potentials' range or fixes them.", "At a charge of −1 the defect can capture a hole from the valence-band top, which frees 2.04 eV. Its luminescence isn't settled, since its levels aren't, so these numbers are only for information. The atoms then move, by 5.8 amu^½ Å in mass-weighted distance, and give 0.27 eV to phonons, so the emission peaks at 1.77 eV. Of that relaxation, 0.07 eV is the correction for the cell's size, mostly for the ions' polarisation beyond it. The motion and its forces are only those within the cell. By the forces that set off that motion, the phonons' mean energy is 19 meV, and so the Huang–Rhys factor is 14. That makes the band 0.17 eV wide at half its height in the cold, and 0.28 eV at 300 K. The two states' parabolas cross 2.9 eV up, which is the classical barrier to capture without light. Any error in HSE06's gap passes into these energies.", "At a charge of +2 at least one starting structure didn't settle, or rearranged the whole cell, and is left out. That near the conduction-band bottom, and at so high a charge, (−1/−2) may not lie in the gap at all, given the error of the correction for the cell's size.", "These further numbers aren't settled. A state at a charge of +2 isn't counted, since the whole cell rearranged. If it is counted, then by r²SCAN+rVV10's own states, at +2, 0, −1 and −2, (+2/0) lies 1.19 eV above the valence-band top."]}, "run_times": {"this_property": ["Our DFT code, r²SCAN single point, 2 runs (8 atoms): 7 s (4×4×4 k-mesh) and 14 s (200 k-points) on 4 vCPUs (AMD EPYC).", "Our DFT code, r²SCAN single point with band energies, 4 runs (8 atoms): from 12 s (5×5×5 k-mesh, bands at 4 k-points) to 20 s (4×4×4 k-mesh, bands at 63 k-points) on 4 vCPUs (AMD EPYC), summing to 58 s.", "Our DFT code, HSE06 single point with band energies (8 atoms, 4×4×4 k-mesh, bands at 2 k-points): 2.2 min on 16 vCPUs (AMD EPYC).", "Our DFT code, r²SCAN DFPT Γ-point phonons, permittivity and Born charges with their ground state (8 atoms, 75 k-points, further k-points of its own for the field's response): 31 s on 16 vCPUs (AMD EPYC).", "pydefect, finite-size charge corrections, 14 runs: 2 to 3 s each on 4 vCPUs, summing to 35 s.", "Its runs, timed or not, include those on the perfect crystal, and any on an element, but not those behind its hull of competing phases."]}}